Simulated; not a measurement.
{"formula": "HoH2", "space_group": "Fm-3m", "property": "surface energy and work function", "of": {"face": "(1 0 0)", "termination": "half a plane of Ho, with 2 H at 1.29 Å beneath it as cut"}, "method": {"name": "r²SCAN on a slab", "program": "our DFT code", "known_error": "In our r²SCAN tests, work functions were 0.2 eV too low on average and up to 0.7 (37 faces of 16 crystals), and five elements' mean surface energies within 21% of measurement; compounds' are untested."}, "notes": ["The surface stress is rough: in our test on one face of a metal, it went from 0.8 to 1.9 N/m with the mesh and the thickness.", "The cut leaves half of one plane on each side, and a face that ends in a whole plane can have very different values.", "The cut breaks 45.4 Ho–Ho (3.63 Å) and 30.3 Ho–H (2.23 Å) bonds per nm², for the two new faces together.", "The slab is bare and stoichiometric. A learned potential (PET-OMat) chose its cut and starting positions, from which r²SCAN relaxed it. A reconstruction may have been missed, and no other thickness was tried.", "The remaining notes are on the crystal's structure and ground state.", "Ho is calculated as trivalent, with its 4f electrons held in the core, so their moment and levels are left out. Its PAW file is pslibrary's, regenerated with an added f projector that was set by agreement with VASP."], "structure": {"cell": {"a": 5.139}, "sites": [["Ho", "4a", 0, 0, 0], ["H", "8c", 0.25, 0.25, 0.25]], "relaxed_in": "r²SCAN", "starting_structure": "a measured one from the Crystallography Open Database", "slab": {"atoms": 36, "thickness_A": 15.4, "surface_cell": {"a": 5.14, "b": 5.14, "gamma": 90.0}}}, "values": {"surface_energy_J_per_m2": 2.06, "work_function_eV": 2.82, "tensile_surface_stress_averaged_over_directions_N_per_m": 0.5, "outer_atoms_move_out_from_slab_middle_A": {"Ho": -0.2}}, "ground_state": {"method": "r²SCAN", "program": "our DFT code", "energy_above_hull_meV_per_atom": 0, "magnetic_order_without_4f_moments": "none"}, "notes_on_the_results": {"notes": ["Another cut of this face gives 1.95 J/m², as the mean of its two sides."]}, "run_times": {"this_property": ["The learned potential PET-OMat, first guess at the structure, which DFT may not use (3 atoms): 7 s on 4 vCPUs (AMD EPYC).", "The learned potential PET-OMat, screening and relaxations of candidate slabs, 3 runs (at most 112 atoms): from 31 s (1 face) to 3.1 min (7 faces) on 16 vCPUs (AMD EPYC), summing to 4.2 min.", "Our DFT code, r²SCAN relaxation in a fixed cell, 5 runs (cell with vacuum): from 10 s (15 atoms, 100 k-points, 5 steps) to 46 s (54 atoms, 40 k-points, 5 steps) on 16 vCPUs (AMD EPYC), summing to 1.9 min.", "Our DFT code, r²SCAN single point, 7 runs: from 18 s (15 atoms, 225 k-points, cell with vacuum) to 55 s (6 atoms, 3,240 k-points) on 4 vCPUs (AMD EPYC), summing to 3.7 min.", "Our DFT code, r²SCAN single point, 3 runs (cell with vacuum): from 18 s (27 atoms, 165 k-points) to 65 s (54 atoms, 90 k-points) on 16 vCPUs (AMD EPYC), summing to 1.7 min.", "Together these used 2.3 vCPU-hours.", "These runs were for 5 cuts of its faces together."]}}